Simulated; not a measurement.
{"formula": "Ca2Mg(PO4)2·2H2O", "space_group": "P-1", "property": "point defect", "of": {"defect": "F on O's site", "site": ["O", "2i", 0.0686, 0.9497, 0.2779]}, "method": {"name": "HSE06 supercell at one k-point, with the atoms held where r²SCAN left them after a search in PBEsol, and corrected for its size", "program": "VASP 6.6.1, with our DFT code for the band gap and the permittivities, and pydefect 0.10.1 for the correction"}, "notes": ["Only the nearest neighbours are listed, so longer bonds may be left out.", "The remaining notes are on the crystal's structure and ground state.", "The gap in r²SCAN is typically 20 to 30% too narrow, by our tests."], "caution": "Some of these results are doubtful; see the notes after them.", "structure": {"cell": {"a": 5.438, "b": 5.718, "c": 6.779, "alpha": 107.44, "beta": 97.22, "gamma": 108.65}, "sites": [["Ca", "2i", 0.3479, 0.6987, 0.2391], ["Mg", "1a", 0, 0, 0], ["H", "2i", 0.0803, 0.1698, 0.6831], ["H", "2i", 0.1457, 0.1231, 0.3974], ["P", "2i", 0.3359, 0.6658, 0.7559], ["O", "2i", 0.0686, 0.9497, 0.2779], ["O", "2i", 0.1063, 0.666, 0.8719], ["O", "2i", 0.2799, 0.3769, 0.6144], ["O", "2i", 0.3655, 0.8425, 0.6244], ["O", "2i", 0.4038, 0.2543, 0.0713]], "relaxed_in": "r²SCAN", "starting_structure": "a measured one from the Crystallography Open Database"}, "values": {"host_band_gap_eV": 7.47, "stable_charges": [1, -1], "transition_levels": [{"charges": "+1/-1", "above_valence_band_eV": 4.5, "below_conduction_band_eV": 2.98}]}, "ground_state": {"method": "r²SCAN", "program": "our DFT code", "energy_above_hull_meV_per_atom": 0, "magnetic_order": "none"}, "notes_on_the_results": {"notes": ["Charges from +1 to −1 were calculated, in a supercell of 95 atoms whose images lie 10.1 Å apart. There, at one mean-value k-point, away from Γ, VASP relaxed 14 defect structures with PBEsol, and then, with r²SCAN, the best at each charge that the defect held. A relaxation stops, often at its first step in the second functional, once it is predicted to gain under 4 meV more in the first or 8 meV in the second, and that gain is counted. One that runs out of steps may have up to 50 meV left. The size correction (after Kumagai and Oba) uses a static permittivity of 7.0 to 9.0 by axis. Of three sites it is on the one that is lowest at a charge of +1, by 0.30 and 0.45 eV in PBEsol. Its other charges were started only there, and on another site its levels may differ. Of the five sites that O has, only three were calculated.", "VASP then ran HSE06 on three of the defect's structures and on the perfect cell, with the atoms held. Those are the states that were stable in r²SCAN or might become so, and the hybrid hasn't tested any other charge. The valence-band top is the perfect cell's highest level, moved by r²SCAN's step from its k-point to the true top, and the gap of 7.5 eV is HSE06's by our DFT code.", "As the Fermi level rises through the gap, the defect's charge goes from +1 to −1. (+1/−1) lies 4.50 eV above the valence-band top and 2.98 eV below the conduction-band bottom. It takes more than one electron at once (negative U), and there the charge 0 lies 1.54 eV higher.", "Counting from the valence-band top, the study from r²SCAN's energies, in the same gap, has (+1/−1) at 4.39 eV.", "At a charge of +1, it has 2 H at 1.44 to 1.62 Å and 1 Mg at 1.96 Å, where O had 2 H at 1.00 Å and 1 Mg at 2.00 Å. At a charge of −1, it has 1 Mg at 1.86 Å, 2 H at 2.00 to 2.10 Å and 1 Ca at 2.12 Å, where O had 2 H at 1.00 Å and 1 Mg at 2.00 Å, and lies 0.3 Å off the site, and one H atom has moved 2.1 Å off its site.", "HSE06 often makes so wide a gap too narrow, by a few tenths of an eV or, in the widest, by over 2 eV, so levels may lie further from one edge or both than is given, and one just inside the true gap may be missed."], "on_the_method": {"known_error": "Twenty donors' levels were 0.13 eV from measured ones on average, but the eight deeper than 0.1 eV were 0.3 off and the worst 1.2."}}, "run_times": {"this_property": ["Our DFT code, r²SCAN single point (19 atoms, 60 k-points): 15 s on 4 vCPUs (Intel Xeon).", "Our DFT code, HSE06 single point with band energies (19 atoms, 36 k-points, bands at 1 k-point): 45 s on 16 vCPUs (Intel Xeon).", "Our DFT code, r²SCAN single point with band energies (19 atoms, 120 k-points, bands at 4 k-points): 6 s on 16 vCPUs (Intel Xeon).", "Our DFT code, r²SCAN DFPT Γ-point phonons, permittivity and Born charges with their ground state (19 atoms, 60 k-points, further k-points of its own for the field's response): 32 s on 16 vCPUs (AMD EPYC).", "pydefect, finite-size charge corrections, 15 runs: 2 to 4 s each on 4 vCPUs, summing to 41 s.", "Its runs, timed or not, include those on the perfect crystal, and the semilocal search for the defect's structures."]}}